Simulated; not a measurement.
{"formula": "CaB3O3(OH)5·4H2O", "space_group": "P2_1/c", "property": "the elastic constants, and the bulk, shear and Young's moduli", "method": {"name": "small strains, starting from the crystal as relaxed in r²SCAN+rVV10", "program": "our DFT code", "run_in": "r²SCAN+rVV10", "as_run": ["Our DFT code strained the relaxed crystal, in r²SCAN+rVV10."], "in_general": "The cell is strained slightly along each independent direction, its atoms are relaxed, and the elastic constants are read from the stresses, in the ground state's own method and magnetic order. The moduli are Hill's means for a dense polycrystal at 0 K. They say how a perfect crystal gives at first, and nothing of when it yields or breaks. Our DFT code, VASP or ABINIT gives the forces and stresses, and our own scripts fit the constants to them. Outside our DFT code they also relax the atoms, and they correct VASP's stress for its cutoff.", "caveats": ["The moduli of chains, molecules or separate atoms can depend strongly on how dispersion forces are treated. In our tests on seven such crystals, rVV10 multiplied r²SCAN's bulk modulus by 1.0 to 2.1, most in a noble gas and least in those with hydrogen bonds."]}, "notes": ["Our DFT code strained the relaxed crystal, in r²SCAN+rVV10.", "The moduli of chains, molecules or separate atoms can depend strongly on how dispersion forces are treated. In our tests on seven such crystals, rVV10 multiplied r²SCAN's bulk modulus by 1.0 to 2.1, most in a noble gas and least in those with hydrogen bonds."], "values": {"bulk_modulus_in_GPa": 34, "shear_modulus_in_GPa": 14, "Young's_modulus_in_GPa": 37}, "structure": {"cell": {"a": 8.249, "b": 11.903, "c": 10.501, "beta": 114.46}, "sites": [["Ca", "4e", 0.1527, 0.1334, 0.0312], ["H", "4e", 0.0235, 0.7069, 0.7891], ["H", "4e", 0.1948, 0.7372, 0.0205], ["H", "4e", 0.2319, -0.0271, 0.4529], ["H", "4e", 0.1649, 0.1167, 0.5834], ["H", "4e", 0.2995, 0.093, 0.3222], ["H", "4e", 0.3373, 0.5976, 0.6446], ["H", "4e", 0.3389, 0.6092, 0.8329], ["H", "4e", 0.3519, 0.1611, 0.5986], ["H", "4e", 0.3903, 0.0935, 0.8917], ["H", "4e", 0.356, 0.7365, 0.8092], ["H", "4e", 0.3537, 0.221, 0.3343], ["H", "4e", 0.433, 0.6202, 0.1697], ["H", "4e", 0.4899, 0.6463, 0.4709], ["B", "4e", 0.0208, 0.5364, 0.7595], ["B", "4e", 0.1801, 0.6026, 0.4326], ["B", "4e", 0.2227, 0.5696, 0.2118], ["O", "4e", -0.008, 0.6533, 0.7126], ["O", "4e", 0.0248, 0.5309, 0.3665], ["O", "4e", 0.0903, 0.0071, 0.6651], ["O", "4e", 0.1102, 0.711, 0.4556], ["O", "4e", 0.21, 0.5172, 0.855], ["O", "4e", 0.2233, 0.1745, 0.5513], ["O", "4e", 0.2766, 0.6206, 0.3399], ["O", "4e", 0.3072, 0.5944, 0.1256], ["O", "4e", 0.302, 0.549, 0.5624], ["O", "4e", 0.3508, 0.1524, 0.2819], ["O", "4e", 0.3931, 0.1564, 0.9507], ["O", "4e", 0.4128, 0.6649, 0.8087]], "relaxed_in": "r²SCAN+rVV10", "starting_structure": "one from the Crystallography Open Database (Clark, Acta Crystallographica, 1959, doi:10.1107/S0365110X59000457), to which we added H by geometry"}, "notes_on_the_results": {"notes": ["Elastic constants in GPa (atoms relaxed under strains of about 1%, x along a and y in the plane of a and b): C₁₁ = 59.1, C₁₂ = 18.5, C₁₃ = 24.6, C₂₂ = 53.5, C₂₃ = 28.0, C₃₃ = 57.0, C₄₄ = 22.8, C₅₅ = 9.5, C₆₆ = 14.2, C₁₅ = 0.6, C₂₅ = 0.4, C₃₅ = −8.9, C₄₆ = −2.9.", "A polycrystal, by Hill's mean: bulk modulus 34.3 GPa, shear modulus 14.1 GPa, Young's modulus 37.2 GPa, Poisson's ratio 0.32."]}, "run_times": {"this_calculation": ["Our DFT code, r²SCAN+rVV10 relaxation in a fixed cell for the elastic constants, 9 runs (116 atoms, 20 k-points): from 17 s (1 step) to 5.3 min (7 steps) on 16 vCPUs, summing to 17 min."]}}